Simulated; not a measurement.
{"title": "Selective deposition: binding and first reactions of Ru(C₆H₆)(chd) [(benzene)(1,3-cyclohexadiene)ruthenium] on amorphous Si₃N₄ with 4.3 NH₂ and 4.3 NH per nm²", "notation": "A star marks what is bound to the surface. ·H marks a molecule or ligand that has taken up a hydrogen. C₆H₆ is benzene and chd is 1,3-cyclohexadiene.", "series": [{"series": "Selective deposition: Ru(C₆H₆)(chd) [(benzene)(1,3-cyclohexadiene)ruthenium] on each surface", "what_changes": "the surface"}, {"series": "Selective deposition: each precursor on amorphous Si₃N₄ with 4.3 NH₂ and 4.3 NH per nm²", "what_changes": "the precursor"}], "method": {"slab": "The slab was cut from a glass that learned NEP potentials quenched from the melt, and that r²SCAN+rVV10 relaxed to zero stress. Its lower part is held, and the cut bonds there are capped with H. The learned PET-MAD-S 1.6 annealed both the glass and the slab's top, and r²SCAN+rVV10 then chose among several forms. For this record DFT relaxed all but the 39 held atoms of the slab's 105 (Si₃₁N₄₆H₂₈), in a periodic cell of 10.73 by 10.87 Å at 87° (1.16 nm²) that is 30 Å high.", "dft": "Plane-wave PAW DFT, with a cutoff of 510 eV (around which the plane waves fade out), the Γ point alone, Gaussian smearing of 0.01 eV and a dipole correction. Each gas is one molecule in a box, at the same cutoff. Structures were converged on r²SCAN+rVV10's own forces, to 0.03 eV/Å unless a doubt says otherwise, by our optimiser, in which a learned potential only chooses the next point. Each energy is then a single point with a search for lower electronic states, magnetic ones included. The values in HSE06-D3(BJ), optB88-vdW, rev-vdW-DF2 and ωB97M-V are such single points on r²SCAN+rVV10's structures, and not those methods' own minima or saddles. ωB97M-V was run only where r²SCAN+rVV10 gives the slab a gap of over 1.2 eV in all the states concerned.", "search_for_poses": "Poses of the whole molecule were proposed by the learned potential PET-MAD-S 1.6.0 and another learned potential, from 240 starts and by brief heating. DFT relaxed 7 of the lowest. The bound state is the lowest that stayed whole, of those and of the reactions' own starts, and a lower one may exist.", "search_for_reactions": "The sorts of reaction were chosen by rule, from the molecule's groups and the face's sites. Each was searched with the potential PET-MAD (PET-MAD-S 1.6, learned from r²SCAN without spin), with D3(BJ) added, from many docked starts at a few sites of each kind and from the lowest poses, by climbing from half-made bonds and by driving them. A second search with a learned potential proposed further paths. DFT followed the likeliest paths of the likeliest sorts, going by their tops and by how firmly their products are held. A product is its own path's, where one was joined, and a lower one may lie at another site. A saddle has a negative curvature in DFT, and was followed down on both sides. No barrier was searched for between the gas, the bound state and a path's own start. A lower path, or another reaction altogether, may exist.", "warnings": "The optimiser's points go through the program's interface for dynamics, which can warn of a trajectory's energy whenever the search jumps to an unrelated structure. A real change of electronic state at a given structure shows against its single point, and is then listed as a doubt.", "states": "All of these are r²SCAN+rVV10's, unless a key names another method. An atom's number is its place in the cell, and a bonded neighbour is any atom within about 1.3 times the sum of the covalent radii, which at a saddle can be a mere contact. Energies count from the surface before the step, with any arriving gas far away. An imaginary wavenumber is from DFT's curvature along a direction that the optimiser's model gave, so its size is a lower limit. A slab's gap and edges are those of the whole thin slab at its k-points, surface states and underside included, so they aren't the material's own. Where a molecule has no bound empty level, its LUMO is a state of its box. The dipole is the whole cell's, and is positive where its positive end is on top. Lists of vibrations hold the other atoms still, and so can give a smaller imaginary one. Positions are those of the molecule and the atoms that hold it, with the vacuum along +z."}, "known_errors": ["This method's transition states missed our check against measurements: r²SCAN+rVV10 put 18 of 19, mostly of small molecules on silicon and metals, lower against the gas than experiments do, and was off by 0.38 eV on average (76% of their mean size, or 3.7 decades in a rate at 250 °C), and rev-vdW-DF2 by 0.30 eV (59%). A second check judged r²SCAN+rVV10's mean errors by pass marks that we fixed beforehand. Its measurements are mostly of small molecules, and its desorptions mostly of weakly bound ones, near 200 K. The 55 free-energy barriers to desorption from metals were 22% off, mostly too high, which passes, but is no better than guessing one value for all (rev-vdW-DF2 was 30% off, mostly too low, and misses). Without Au and Ag r²SCAN+rVV10's error is 32%, which would miss. The 31 on bare oxides and graphite were 18% off, which passes (rev-vdW-DF2 was 29% off, and misses). The 20 prefactors of desorption were 1.5 decades off, mostly too high, which only just passes, but is no better than guessing one value for all. The 16 free-energy barriers to a first reaction on metals were 26% off, mostly too low, which misses (rev-vdW-DF2 was 26% off, mostly too low, and misses). The 14 free-energy barriers to a layer's decomposition on metals were 51% off, mostly too high, which misses, and is no better than guessing one value for all (rev-vdW-DF2 was 50% off, and misses). The worst was four times too high, in a perfect layer that left its fragments no free site, and 3 more layers gave no value. The 10 chances that a precursor reacts at a collision were 4.2 decades off, too high in 8, which misses, and is no better than guessing one value for all (rev-vdW-DF2 was 4.0 decades off, too high in 8, and misses). About half of those references are our estimates from the dose that saturates a face, whereas the calculation is for its best site. The 12 chances that H₂ or CH₄ reacts at a collision with a metal were 1.6 decades off, too high in 12, which passes (rev-vdW-DF2 was 1.0 decades off, too high in 10, and passes). The 43 full layers' densities were 27% off, which misses. On metals the outcome was right for 42 of 43 molecules that react on heating, and 18 of 27 that leave whole, which misses. Another 5 of its slowest cases hadn't ended. No rate was checked for a precursor of Mo, Ru or Hf, on a native oxide, or for any precursor on a layer.", "In r²SCAN+rVV10, 39 bound states moved by 0.02 eV on average (1% of the binding), and by 0.2 eV at most. The tops of 34 fastest reactions moved by 0.11 eV (11% of the barrier): four were lower by 0.1 to 0.5 eV, and three were higher, the worst by 0.8 and 1.2 eV. Once a slower reaction's top fell by 0.5 eV, which made it the fastest. Both searches share their potentials and their rules for sites, so they can miss the same path.", "Outside the rates, energies are electronic ones, extrapolated to no smearing, with no zero-point, thermal or entropy terms and no spin–orbit coupling. They hold for this slab and coverage, and the slab's size wasn't varied for this case.", "The face is one ideal slab, without steps, defects or impurities other than any that its description names, and it carries one such molecule in each cell.", "These are calculated steps on ideal slabs, and no forecast of whether or where a film grows, even where the methods agree. A rule that we built on such steps called 22 of 50 published cases of selective deposition rightly (44%), where always saying “no selectivity” gets 25.", "The Si₃N₄ slab isn't in its lowest form. The values here count from the slab as it was prepared, unless they say otherwise."], "doubts": ["This is one patch of 1.2 nm² of one glass, whose sites differ from each other and from other patches'. Its top has tetrahedra that share an edge, which may be unusually reactive."], "binding": {"value": {"quantity": "adsorption energy, which is negative where it binds. With its sign turned it's the barrier to desorption, if none lies in the way of adsorption", "eV": {"r²SCAN+rVV10": -0.91, "HSE06-D3(BJ)": -1.03, "optB88-vdW": -1.04, "rev-vdW-DF2": -0.79, "ωB97M-V": -1.05}, "agreement": "The slab's 5 methods with dispersion agree on the sign, and span 0.26 eV, or 29% of r²SCAN+rVV10's value."}, "relaxed_poses_above_the_lowest_in_r²SCAN+rVV10_eV": "0.00, 0.00, 0.03, 0.04, 0.09, 0.13, 0.67. These are the relaxations' own energies, before any search for a lower magnetic state.", "held_by": "no bond or hydrogen bond, going by distances", "shortest_distances_Å": {"its Ru to the face's H": 2.95}, "states": {"the surface alone": {"bonded_neighbours_Å": {"Si69": "N50 1.73, N70 1.74, N72 1.74, N57 1.78, Si59 2.41", "H90": "N72 1.01"}, "bader_charges_e": {"Si69": 3.18, "H90": 0.37}, "gap_eV": {"r²SCAN+rVV10": 3.77, "HSE06-D3(BJ)": 4.4}, "band_edges_from_the_vacuum_eV": {"r²SCAN+rVV10": {"highest_filled": -4.53, "lowest_empty": -0.76}, "HSE06-D3(BJ)": {"highest_filled": -5.15, "lowest_empty": -0.75}}, "dipole_e_Å": 0.48}, "the free molecule": {"bonded_neighbours_Å": {"Ru106": "10 C at 2.13 to 2.24", "H115": "C109 1.08"}, "bader_charges_e": {"Ru106": 0.68, "H115": 0.04}, "homo_lumo_gap_eV": {"r²SCAN+rVV10": 3.65, "HSE06-D3(BJ)": 4.42}}, "the bound molecule": {"bonded_neighbours_Å": {"Si69": "N50 1.73, N72 1.74, N70 1.74, N57 1.78, Si59 2.40", "H90": "N72 1.01", "Ru106": "10 C at 2.11 to 2.25", "H115": "C109 1.09"}, "bader_charges_e": {"Si69": 3.17, "H90": 0.4, "Ru106": 0.67, "H115": 0.07, "sum over the atoms from the gas": -0.02}, "gap_eV": {"r²SCAN+rVV10": 3.64, "HSE06-D3(BJ)": 4.08}, "dipole_e_Å": 0.54}}, "vibrations": {"method": "r²SCAN+rVV10, harmonic, with imaginary wavenumbers written as negative", "moving_atoms": "C12H14Ru", "zero_point_energy_less_the_reactants_eV": 0.03, "wavenumbers_per_cm": [3182, 3177, 3172, 3168, 3161, 3152, 3146, 3136, 3097, 3083, 3043, 3016, 2957, 2940, 1529, 1514, 1500, 1481, 1466, 1461, 1445, 1441, 1413, 1402, 1354, 1340, 1329, 1273, 1255, 1196, 1175, 1153, 1153, 1145, 1114, 1071, 1049, 1028, 1023, 1020, 1015, 1010, 989, 975, 949, 936, 931, 906, 900, 890, 874, 859, 851, 833, 810, 808, 659, 638, 624, 618, 580, 531, 474, 432, 424, 395, 381, 372, 350, 308, 251, 199, 141, 139, 81, 67, 52, 44, 39, 22, 20]}, "positions_Å": "N50 0.96 9.68 11.59; N57 3.03 7.99 12.13; Si59 -0.09 8.58 12.42; Si69 2.14 9.38 12.81; N70 2.95 10.83 13.31; N72 0.87 8.84 13.86; H90 0.97 8.24 14.67; Ru106 1.91 7.24 17.28; C107 3.82 7.51 18.36; C108 3.60 8.67 17.57; C109 3.38 8.54 16.18; C110 3.37 7.26 15.57; C111 3.59 6.11 16.37; C112 3.87 6.23 17.75; H113 3.97 7.61 19.43; H114 3.55 9.64 18.04; H115 3.17 9.42 15.58; H116 3.18 7.15 14.51; H117 3.53 5.14 15.91; H118 4.03 5.35 18.36; C119 -0.87 6.53 16.15; C120 -1.02 8.01 16.50; C121 0.10 8.44 17.43; C122 0.32 7.66 18.61; C123 0.37 6.26 18.36; C124 0.23 5.90 16.98; H125 -1.82 5.99 16.30; H126 -0.63 6.40 15.08; H127 -1.00 8.64 15.60; H128 -1.98 8.20 17.00; H129 0.24 9.52 17.53; H130 0.53 8.07 19.60; H131 0.62 5.55 19.15; H132 0.45 4.86 16.74"}, "reactions": [{"sort": "addition of the face's N–H to its chd ligand and its Ru", "equation": "N–H* + Ru(C₆H₆)(chd) → N–Ru(C₆H₆)(chd·H)*", "reacting_bonds": {"where_the_path's_search_began": "at an NH₂ bonded to one Si, with that group's own hydrogen", "bonds_to_form": ["H102–C124", "Ru106–N100"], "bonds_to_break": ["N100–H102"], "bonds_free_to_break_or_stay": ["Ru106–C124"]}, "outcome": "Three saddles were found on the path. Another proposed path has a saddle 0.10 eV lower in r²SCAN+rVV10, but was passed over, as its product was poorer or its other stages higher or not found.", "doubts": ["Some of these results are doubtful; see the notes after them."], "values": [{"quantity": "barrier, from the bound molecule to the highest saddle", "eV": {"r²SCAN+rVV10": 1.84, "HSE06-D3(BJ)": 1.98, "optB88-vdW": 1.63, "rev-vdW-DF2": 1.74, "ωB97M-V": 2.26}, "agreement": "The slab's 5 methods with dispersion span 0.63 eV, or 34% of r²SCAN+rVV10's value."}, {"quantity": "energy of the highest saddle, from the reactants apart", "eV": {"r²SCAN+rVV10": 0.92, "HSE06-D3(BJ)": 0.95, "optB88-vdW": 0.59, "rev-vdW-DF2": 0.94, "ωB97M-V": 1.2}, "agreement": "The slab's 5 methods with dispersion agree on the sign, and span 0.61 eV, or 66% of r²SCAN+rVV10's value."}, {"quantity": "reaction energy with all the products on the surface, from the reactants apart", "eV": {"r²SCAN+rVV10": 0.01, "HSE06-D3(BJ)": -0.07, "optB88-vdW": -0.26, "rev-vdW-DF2": 0.13, "ωB97M-V": 0.07}, "agreement": "The slab's 5 methods with dispersion disagree on the sign, and span 0.39 eV."}], "notes": ["Where two minima follow each other on the path, the saddle between them wasn't located. They can differ in conformation or in bonding."], "states": [{"state": "the path's start", "is": "a minimum", "energy_eV": -0.79, "lengths_Å": {"H102–C124": 3.88, "Ru106–N100": 5.15, "N100–H102": 1.01, "Ru106–C124": 2.15}, "bonded_neighbours_Å": {"N100": "H102 1.01, H101 1.01, Si64 1.74", "H102": "N100 1.01", "Ru106": "10 C at 2.12 to 2.24", "C124": "H132 1.09, C123 1.43, C119 1.51, Ru106 2.15"}, "bader_charges_e": {"N100": -1.54, "H102": 0.38, "Ru106": 0.68, "C124": -0.11, "sum over the atoms from the gas": -0.01}, "gap_eV": {"r²SCAN+rVV10": 3.67, "HSE06-D3(BJ)": 4.17}, "dipole_e_Å": 0.52}, {"state": "saddle 1", "is": "a saddle", "energy_eV": 0.39, "lengths_Å": {"H102–C124": 2.84, "Ru106–N100": 2.77, "N100–H102": 1.02, "Ru106–C124": 2.18}, "angles_deg": {"N100–H102–C124": 96, "Ru106–C124–H102": 62, "H102–N100–Ru106": 72, "C124–Ru106–N100": 77}, "imaginary_wavenumber_per_cm": 49, "bonded_neighbours_Å": {"N100": "H101 1.02, H102 1.02, Si64 1.76", "H102": "N100 1.02", "Ru106": "C122 2.07, C123 2.09, C121 2.11, C109 2.14, C124 2.18, C108 2.33, C110 2.34", "C124": "H132 1.09, C123 1.43, C119 1.51, Ru106 2.18"}, "bader_charges_e": {"N100": -1.54, "H102": 0.37, "Ru106": 0.6, "C124": -0.13, "sum over the atoms from the gas": -0.03}, "gap_eV": {"r²SCAN+rVV10": 2.35, "HSE06-D3(BJ)": 3.37}, "dipole_e_Å": 0.31, "other_bonds_since_the_reactants": "Ru106–C107, Ru106–C111 and Ru106–C112 parted"}, {"state": "intermediate 1", "is": "a minimum", "energy_eV": 0.13, "lengths_Å": {"H102–C124": 3.27, "Ru106–N100": 2.26, "N100–H102": 1.03, "Ru106–C124": 2.18}, "other_bonds_since_the_reactants": "Ru106–C107, Ru106–C111 and Ru106–C112 parted"}, {"state": "saddle 2", "is": "a saddle", "energy_eV": 0.92, "lengths_Å": {"H102–C124": 2.35, "Ru106–N100": 2.09, "N100–H102": 1.51, "Ru106–C124": 2.17}, "angles_deg": {"N100–H102–C124": 111, "Ru106–C124–H102": 42, "H102–N100–Ru106": 51, "C124–Ru106–N100": 98}, "imaginary_wavenumber_per_cm": 1007, "bonded_neighbours_Å": {"N100": "H101 1.03, Si64 1.74, Ru106 2.09", "H102": "Ru106 1.62", "Ru106": "H102 1.62, N100 2.09, C123 2.10, C122 2.12, C124 2.17, C121 2.17, C109 2.29", "C124": "H132 1.08, C123 1.42, C119 1.51, Ru106 2.17"}, "bader_charges_e": {"N100": -1.54, "H102": 0.12, "Ru106": 0.63, "C124": -0.1, "sum over the atoms from the gas": 0.24}, "gap_eV": {"r²SCAN+rVV10": 2.33, "HSE06-D3(BJ)": 3.24}, "dipole_e_Å": 0.44, "other_bonds_since_the_reactants": "Ru106–C107, Ru106–C110, Ru106–C111 and Ru106–C112 parted"}, {"state": "intermediate 2", "is": "a minimum", "energy_eV": 0.27, "lengths_Å": {"H102–C124": 2.37, "Ru106–N100": 2.0, "N100–H102": 2.59, "Ru106–C124": 2.18}, "other_bonds_since_the_reactants": "H102–Ru106 formed, and Ru106–C107, Ru106–C108, Ru106–C111 and Ru106–C112 parted"}, {"state": "intermediate 3", "is": "a minimum", "energy_eV": 0.07, "lengths_Å": {"H102–C124": 2.3, "Ru106–N100": 1.96, "N100–H102": 2.2, "Ru106–C124": 2.14}, "other_bonds_since_the_reactants": "H102–Ru106 formed, and Ru106–C107, Ru106–C108, Ru106–C109, Ru106–C110, Ru106–C111 and Ru106–C112 parted"}, {"state": "saddle 3", "is": "a saddle", "energy_eV": 0.31, "lengths_Å": {"H102–C124": 1.64, "Ru106–N100": 1.99, "N100–H102": 2.32, "Ru106–C124": 2.2}, "angles_deg": {"N100–H102–C124": 132, "Ru106–C124–H102": 47, "H102–N100–Ru106": 43, "C124–Ru106–N100": 120}, "imaginary_wavenumber_per_cm": 494, "bonded_neighbours_Å": {"N100": "H101 1.02, Si64 1.72, Ru106 1.99", "H102": "Ru106 1.61", "Ru106": "H102 1.61, N100 1.99, C123 2.11, C121 2.14, C122 2.16, C124 2.20, C109 2.44, C110 2.45", "C124": "H132 1.09, C123 1.44, C119 1.52, Ru106 2.20"}, "bader_charges_e": {"N100": -1.63, "H102": -0.05, "Ru106": 0.76, "C124": -0.05, "sum over the atoms from the gas": 0.52}, "gap_eV": {"r²SCAN+rVV10": 2.54, "HSE06-D3(BJ)": 3.56}, "dipole_e_Å": 0.54, "other_bonds_since_the_reactants": "Ru106–C107, Ru106–C108, Ru106–C111 and Ru106–C112 parted"}, {"state": "the path's end", "is": "a minimum", "energy_eV": 0.01, "lengths_Å": {"H102–C124": 1.17, "Ru106–N100": 1.99, "N100–H102": 2.69, "Ru106–C124": 2.4}, "bonded_neighbours_Å": {"N100": "H101 1.02, Si64 1.72, Ru106 1.99", "H102": "C124 1.17, Ru106 1.94", "Ru106": "H102 1.94, N100 1.99, C123 2.08, C121 2.14, C122 2.16, C110 2.21, C109 2.21, C124 2.40", "C124": "H132 1.09, H102 1.17, C123 1.49, C119 1.53, Ru106 2.40"}, "bader_charges_e": {"N100": -1.64, "H102": -0.04, "Ru106": 0.82, "C124": 0.0, "sum over the atoms from the gas": 0.52}, "gap_eV": {"r²SCAN+rVV10": 2.41, "HSE06-D3(BJ)": 3.38}, "dipole_e_Å": 0.49, "other_bonds_since_the_reactants": "H102–Ru106 formed, and Ru106–C107, Ru106–C108, Ru106–C111 and Ru106–C112 parted"}], "vibrations_at_its_top": {"method": "r²SCAN+rVV10, harmonic, with imaginary wavenumbers written as negative", "moving_atoms": "C12H16NRu", "zero_point_energy_less_the_reactants_eV": -0.1, "wavenumbers_per_cm": [3339, 3180, 3176, 3171, 3163, 3155, 3149, 3146, 3138, 3113, 3100, 3068, 3034, 2988, 2972, 1960, 1604, 1575, 1493, 1487, 1485, 1483, 1454, 1444, 1430, 1377, 1372, 1357, 1338, 1286, 1261, 1202, 1199, 1181, 1173, 1162, 1145, 1142, 1078, 1050, 1046, 1037, 1030, 1026, 1020, 1005, 996, 974, 954, 944, 911, 896, 884, 870, 857, 847, 838, 811, 779, 745, 724, 703, 630, 613, 609, 589, 545, 524, 486, 473, 457, 404, 391, 377, 317, 260, 221, 186, 133, 126, 110, 106, 86, 86, 77, 53, 50, 39, 26, -999]}, "positions_Å": {"saddle 2": "Si64 7.91 7.52 12.59; N100 7.04 7.60 14.09; H101 6.31 6.87 14.12; H102 8.03 7.50 15.21; Ru106 7.04 8.56 15.94; C107 4.13 6.97 15.12; C108 4.51 7.96 16.03; C109 5.33 7.63 17.13; C110 5.88 6.33 17.20; C111 5.54 5.37 16.26; C112 4.63 5.68 15.23; H113 3.45 7.19 14.31; H114 4.06 8.95 15.96; H115 5.33 8.26 18.01; H116 6.52 6.07 18.03; H117 5.96 4.38 16.33; H118 4.28 4.93 14.54; C119 9.96 8.99 16.67; C120 9.31 8.53 17.98; C121 7.83 8.78 17.95; C122 7.30 10.01 17.46; C123 7.90 10.45 16.23; C124 8.93 9.61 15.74; H125 10.77 9.72 16.84; H126 10.42 8.15 16.16; H127 9.49 7.46 18.13; H128 9.75 9.04 18.84; H129 7.28 8.31 18.76; H130 6.42 10.50 17.87; H131 7.51 11.32 15.70; H132 9.30 9.81 14.74", "the path's end": "Si64 7.90 7.52 12.59; N100 7.05 7.58 14.08; H101 6.26 6.94 14.09; H102 8.87 9.30 15.07; Ru106 7.46 8.26 15.90; C107 3.97 6.94 15.09; C108 4.32 8.09 15.73; C109 5.40 8.10 16.68; C110 6.09 6.87 16.94; C111 5.68 5.69 16.25; C112 4.66 5.72 15.35; H113 3.15 6.92 14.38; H114 3.77 9.01 15.55; H115 5.37 8.89 17.42; H116 6.59 6.73 17.89; H117 6.18 4.75 16.48; H118 4.32 4.83 14.84; C119 10.32 9.75 16.60; C120 10.22 8.30 17.07; C121 8.81 7.99 17.54; C122 7.92 9.05 17.86; C123 7.85 10.06 16.86; C124 9.00 10.11 15.91; H125 10.45 10.42 17.45; H126 11.15 9.88 15.91; H127 10.49 7.62 16.25; H128 10.93 8.10 17.87; H129 8.72 7.08 18.12; H130 7.17 8.98 18.63; H131 7.14 10.88 16.93; H132 9.03 11.02 15.31"}, "notes_on_the_results": {"doubts": ["By intermediate 3, H102–Ru106 formed, and Ru106–C107, Ru106–C108, Ru106–C109, Ru106–C110, Ru106–C111 and Ru106–C112 parted too. The energies include that.", "Another proposed path, which might be lower, came to nothing in DFT. It reacted in another way first."]}}, {"sort": "addition of the face's N–H to its C₆H₆ ligand and its Ru", "equation": "N–H* + Ru(C₆H₆)(chd) → N–Ru(chd)(C₆H₆·H)*", "reacting_bonds": {"where_the_path's_search_began": "at an NH₂ bonded to one Si, with that group's own hydrogen", "bonds_to_form": ["H99–C111", "Ru106–N97"], "bonds_to_break": ["N97–H99"], "bonds_free_to_break_or_stay": ["Ru106–C111"]}, "outcome": "Three saddles were found on the path. The product has a lower form, which a learned potential found and DFT relaxed, and the way to it wasn't calculated. The reaction energy is that form's.", "values": [{"quantity": "barrier, from the bound molecule to the highest saddle", "eV": {"r²SCAN+rVV10": 1.92, "HSE06-D3(BJ)": 2.0, "optB88-vdW": 1.83, "rev-vdW-DF2": 1.86, "ωB97M-V": 2.3}, "agreement": "The slab's 5 methods with dispersion span 0.47 eV, or 24% of r²SCAN+rVV10's value."}, {"quantity": "energy of the highest saddle, from the reactants apart", "eV": {"r²SCAN+rVV10": 1.01, "HSE06-D3(BJ)": 0.97, "optB88-vdW": 0.79, "rev-vdW-DF2": 1.07, "ωB97M-V": 1.25}, "agreement": "The slab's 5 methods with dispersion agree on the sign, and span 0.46 eV, or 46% of r²SCAN+rVV10's value."}, {"quantity": "reaction energy with all the products on the surface, from the reactants apart", "eV": {"r²SCAN+rVV10": 0.6, "HSE06-D3(BJ)": 0.61, "optB88-vdW": 0.29, "rev-vdW-DF2": 0.66, "ωB97M-V": 0.85}, "agreement": "The slab's 5 methods with dispersion agree on the sign, and span 0.56 eV, or 93% of r²SCAN+rVV10's value."}], "states": [{"state": "saddle 3", "is": "a saddle", "energy_eV": 1.01, "lengths_Å": {"H99–C111": 1.28, "Ru106–N97": 2.19, "N97–H99": 1.64, "Ru106–C111": 2.3}, "angles_deg": {"N97–H99–C111": 160, "Ru106–C111–H99": 50, "H99–N97–Ru106": 53, "C111–Ru106–N97": 80}, "imaginary_wavenumber_per_cm": 373, "bonded_neighbours_Å": {"N97": "H98 1.01, Si63 1.70, Ru106 2.19", "H99": "C111 1.28, Ru106 1.77", "Ru106": "H99 1.77, C122 2.10, C123 2.11, C121 2.13, C124 2.13, C112 2.16, C111 2.30, N97 2.19, N103 2.31", "C111": "H117 1.09, H99 1.28, C110 1.46, C112 1.48, Ru106 2.30"}, "bader_charges_e": {"N97": -1.67, "H99": 0.18, "Ru106": 0.9, "C111": -0.14, "sum over the atoms from the gas": 0.24}, "gap_eV": {"r²SCAN+rVV10": 2.4, "HSE06-D3(BJ)": 3.33}, "dipole_e_Å": 0.33, "other_bonds_since_the_reactants": "N103–Ru106 formed, and Ru106–C107, Ru106–C108, Ru106–C109 and Ru106–C110 parted"}, {"state": "the settled product", "bonded_neighbours_Å": {"N97": "H98 1.02, Si63 1.71, Ru106 2.00", "H99": "C111 1.10", "Ru106": "N97 2.00, N103 2.35, C122 2.11, C121 2.12, C124 2.12, C112 2.13, C123 2.17", "C111": "H99 1.10, H117 1.10, C110 1.50, C112 1.54"}, "bader_charges_e": {"N97": -1.62, "H99": 0.02, "Ru106": 0.94, "C111": 0.04}, "gap_eV": {"r²SCAN+rVV10": 1.97, "HSE06-D3(BJ)": 2.98}, "dipole_e_Å": 0.24}]}, {"sort": "loss of its chd to the gas", "equation": "Ru(C₆H₆)(chd) → Ru(C₆H₆)* + chd", "outcome": "DFT joined no sound path from the reactants to the product. Nor did it find a saddle near the proposed top.", "doubts": ["Some of these results are doubtful; see the notes after them."], "values": [{"quantity": "barrier, from the bound molecule to the constrained top", "eV": {"r²SCAN+rVV10": 2.73, "HSE06-D3(BJ)": 2.7, "optB88-vdW": 2.49, "rev-vdW-DF2": 2.6}, "agreement": "The slab's 4 methods with dispersion span 0.24 eV, or 9% of r²SCAN+rVV10's value."}, {"quantity": "energy of the constrained top, from the reactants apart", "eV": {"r²SCAN+rVV10": 1.82, "HSE06-D3(BJ)": 1.67, "optB88-vdW": 1.45, "rev-vdW-DF2": 1.81}, "agreement": "The slab's 4 methods with dispersion agree on the sign, and span 0.37 eV, or 20% of r²SCAN+rVV10's value."}, {"quantity": "reaction energy with the by-product in the gas, from the reactants apart", "eV": {"r²SCAN+rVV10": 1.78, "HSE06-D3(BJ)": 1.54, "optB88-vdW": 1.55, "rev-vdW-DF2": 1.7}, "agreement": "The slab's 4 methods with dispersion agree on the sign, and span 0.24 eV, or 13% of r²SCAN+rVV10's value."}], "states": [{"state": "the constrained top", "lengths_Å": {"Ru106–N72": 2.22, "Ru106–C121": 3.4, "Ru106–C122": 2.95, "Ru106–C123": 3.86, "Ru106–C124": 4.73}, "bonded_neighbours_Å": {"N72": "H90 1.01, Si59 1.74, Si69 1.90, Ru106 2.22", "Ru106": "C107 2.07, C112 2.08, C108 2.13, C111 2.18, N72 2.22, Si69 2.41", "C121": "H129 1.09, C122 1.34, C120 1.50", "C122": "H130 1.09, C121 1.34, C123 1.45", "C123": "H131 1.09, C124 1.34, C122 1.45", "C124": "H132 1.08, C123 1.34, C119 1.50"}, "bader_charges_e": {"N72": -1.82, "Ru106": 0.46, "C121": -0.05, "C122": -0.05, "C123": -0.03, "C124": -0.04}, "gap_eV": {"r²SCAN+rVV10": 1.88, "HSE06-D3(BJ)": 2.83}, "dipole_e_Å": 0.49}, {"state": "the surface after the step", "is": "a minimum", "lengths_Å": {"Ru106–N70": 2.18}, "bonded_neighbours_Å": {"N70": "Si69 1.75, Si60 1.78, Si71 1.79, Ru106 2.18", "Ru106": "C107 2.17, C109 2.18, C110 2.18, C112 2.19, C108 2.24, C111 2.32, N70 2.18, N103 2.19"}, "bader_charges_e": {"N70": -2.34, "Ru106": 0.46}, "gap_eV": {"r²SCAN+rVV10": 1.07, "HSE06-D3(BJ)": 1.7}, "band_edges_from_the_vacuum_eV": {"r²SCAN+rVV10": {"highest_filled": -2.57, "lowest_empty": -1.5}, "HSE06-D3(BJ)": {"highest_filled": -3.08, "lowest_empty": -1.38}}, "dipole_e_Å": -0.09, "other_bonds_since_the_reactants": "N103–Ru106 formed"}], "notes_on_the_results": {"doubts": ["Its top is no saddle, but a structure on the way that stands in for one, so it's rough."]}}], "rates": {"about": "Rates are by transition-state theory, from each named method's energies on r²SCAN+rVV10's structures, with a value for each temperature. The spread is the range of the methods' logarithms. rev-vdW-DF2 and optB88-vdW are close kin, so their agreement shows little. Gases are ideal, with their translation, rigid rotation, symmetry number and spin. Calculated vibrations are r²SCAN+rVV10's harmonic ones, of the whole molecule and of the surface's light atoms that it engages. A small imaginary one counts as real, and any under 50 cm⁻¹ is raised to that. Estimated vibrations come from a rule of ours, which turns a gas's rigid motions into soft vibrations and is fitted to calculated ones, so their prefactors are only typical ones. On 919 calculated states, most of them outside that fit, it misses the free energy's thermal part by 12% on average (about 13-fold in a rate at 280 °C), and by far more with bulky ligands, so it's shifted to match a like calculated state where there is one. Every site is taken to cover 0.2 nm², to match the calculated one, to ignore its neighbours and to trap each molecule that strikes it while it's empty. Desorption follows from that by detailed balance. “At once” marks a constant over kT/h, about 10¹³ s⁻¹, where this theory fails and no spread is given. A reaction's rate is how fast an unreacted site is converted for good, if that were its only reaction. A product can fall back until its by-product leaves, or until a further step uses it up, which is assumed to take a second. Only the time that a site spends unreacted is counted, so a rate can exceed that step's. The rate includes the wait for a molecule, so it can't exceed the collisions, and methods that all reach that limit may still differ on the barrier. Tunnelling, other conformers and a weakly bound molecule's free gliding are left out, so the spread isn't the whole error. These are single steps on an ideal face, and not rates of growth.", "celsius": [150, 250, 350, 450], "gas_pressure_Pa": 10, "log10_collisions_with_a_site_per_second": [4.2, 4.2, 4.1, 4.1], "the_whole_molecule": {"vibrations": "calculated", "entropy_of_adsorption_J_per_mol_K_at_250_C_and_1_bar": -192, "desorption": {"log10_prefactor_per_second_at_250_C": 18.0, "arrhenius_activation_energy_eV_at_250_C": {"r²SCAN+rVV10": 0.8, "rev-vdW-DF2": 0.68, "optB88-vdW": 0.93, "HSE06-D3(BJ)": 0.91, "ωB97M-V": 0.94}, "log10_rate_constant_per_second": {"r²SCAN+rVV10": [8.4, 10.3, 11.5, 12.3], "rev-vdW-DF2": [9.8, 11.4, 12.5, 13.2], "optB88-vdW": [6.9, 9.0, 10.5, 11.5], "HSE06-D3(BJ)": [7.0, 9.2, 10.6, 11.5], "ωB97M-V": [6.7, 8.9, 10.3, 11.4], "spread": [3.1, 2.5, 2.2, 1.8]}}, "log10_share_of_sites_taken_if_it_did_not_react": {"r²SCAN+rVV10": [-4.2, -6.1, -7.4, -8.2], "rev-vdW-DF2": [-5.6, -7.3, -8.3, -9.1], "optB88-vdW": [-2.7, -4.9, -6.3, -7.4], "HSE06-D3(BJ)": [-2.8, -5.0, -6.4, -7.5], "ωB97M-V": [-2.5, -4.7, -6.2, -7.3], "spread": [3.1, 2.6, 2.1, 1.8]}}, "reactions": [{"equation": "N–H* + Ru(C₆H₆)(chd) → N–Ru(C₆H₆)(chd·H)*", "note": "By r²SCAN+rVV10 at 150 °C its product mostly falls back, so its rate rests on the assumed further step, and would be higher if that is quicker.", "vibrations": "calculated", "over_its_transition_state_from_the_bound_molecule": {"log10_prefactor_per_second_at_250_C": 13.3, "arrhenius_activation_energy_eV_at_250_C": {"r²SCAN+rVV10": 1.73, "rev-vdW-DF2": 1.63, "optB88-vdW": 1.52, "HSE06-D3(BJ)": 1.88, "ωB97M-V": 2.15}, "log10_rate_constant_per_second": {"r²SCAN+rVV10": [-7.3, -3.4, -0.7, 1.2], "rev-vdW-DF2": [-6.1, -2.4, 0.1, 1.9], "optB88-vdW": [-4.8, -1.4, 1.0, 2.7], "HSE06-D3(BJ)": [-9.1, -4.8, -1.9, 0.2], "ωB97M-V": [-12.3, -7.4, -4.1, -1.7], "spread": [7.5, 6.0, 5.1, 4.4]}}, "log10_reverse_rate_constant_per_second": {"r²SCAN+rVV10": [4.6, 6.5, 7.8, 8.8], "rev-vdW-DF2": [5.8, 7.5, 8.6, 9.5], "optB88-vdW": [5.4, 7.1, 8.3, 9.2], "HSE06-D3(BJ)": [3.3, 5.4, 6.9, 8.0], "ωB97M-V": [2.0, 4.4, 6.0, 7.2], "spread": [3.8, 3.1, 2.6, 2.3]}, "log10_rate_of_first_reaching_its_product_per_site_per_second": {"r²SCAN+rVV10": [-11.5, -9.5, -8.1, -7.0], "rev-vdW-DF2": [-11.8, -9.7, -8.2, -7.1], "optB88-vdW": [-7.5, -6.2, -5.3, -4.7], "HSE06-D3(BJ)": [-11.9, -9.8, -8.3, -7.2], "ωB97M-V": [-14.9, -12.2, -10.3, -9.0], "spread": [7.4, 6.0, 5.0, 4.3]}, "log10_rate_per_site_per_second_if_it_were_the_only_reaction": {"r²SCAN+rVV10": [-16.2, -16.0, -15.9, -15.8], "rev-vdW-DF2": [-17.5, -17.1, -16.8, -16.6], "optB88-vdW": [-12.9, -13.4, -13.7, -13.9], "HSE06-D3(BJ)": [-15.2, -15.2, -15.2, -15.2], "ωB97M-V": [-16.9, -16.6, -16.4, -16.2], "spread": [4.6, 3.7, 3.1, 2.7]}}, {"equation": "N–H* + Ru(C₆H₆)(chd) → N–Ru(chd)(C₆H₆·H)*", "note": "By r²SCAN+rVV10 at 150 °C its product mostly falls back, so its rate rests on the assumed further step, and would be higher if that is quicker.", "vibrations": "calculated and estimated", "over_its_transition_state_from_the_bound_molecule": {"log10_prefactor_per_second_at_250_C": 13.3, "log10_rate_constant_per_second": {"r²SCAN+rVV10": [-8.3, -4.2, -1.4, 0.6], "rev-vdW-DF2": [-7.6, -3.6, -0.9, 1.1], "optB88-vdW": [-7.3, -3.3, -0.7, 1.3], "HSE06-D3(BJ)": [-9.3, -4.9, -2.0, 0.1], "ωB97M-V": [-12.8, -7.8, -4.4, -2.0], "spread": [5.5, 4.5, 3.7, 3.3]}}, "log10_rate_per_site_per_second_if_it_were_the_only_reaction": {"r²SCAN+rVV10": [-23.1, -21.7, -20.6, -19.9], "rev-vdW-DF2": [-23.8, -22.2, -21.1, -20.3], "optB88-vdW": [-19.5, -18.7, -18.2, -17.7], "HSE06-D3(BJ)": [-23.2, -21.7, -20.7, -19.9], "ωB97M-V": [-26.1, -24.1, -22.7, -21.6], "spread": [6.6, 5.4, 4.5, 3.9]}}, {"equation": "Ru(C₆H₆)(chd) → Ru(C₆H₆)* + chd", "note": "A constrained structure stands in for its transition state, so its rate is rough.", "vibrations": "calculated and estimated", "over_its_transition_state_from_the_bound_molecule": {"log10_prefactor_per_second_at_250_C": 13.3, "arrhenius_activation_energy_eV_at_250_C": {"r²SCAN+rVV10": 2.68, "rev-vdW-DF2": 2.55, "optB88-vdW": 2.44, "HSE06-D3(BJ)": 2.65}, "log10_rate_constant_per_second": {"r²SCAN+rVV10": [-18.6, -12.5, -8.4, -5.4], "rev-vdW-DF2": [-17.1, -11.3, -7.3, -4.5], "optB88-vdW": [-15.7, -10.2, -6.4, -3.7], "HSE06-D3(BJ)": [-18.2, -12.2, -8.1, -5.1], "spread": [2.9, 2.3, 2.0, 1.7]}}, "log10_chance_that_a_colliding_molecule_reacts_before_it_leaves": {"r²SCAN+rVV10": [-27.0, -22.8, -19.8, -17.7], "rev-vdW-DF2": [-26.9, -22.7, -19.8, -17.6], "optB88-vdW": [-22.6, -19.2, -16.9, -15.1], "HSE06-D3(BJ)": [-25.3, -21.3, -18.6, -16.7], "spread": [4.4, 3.6, 2.9, 2.6]}, "log10_rate_per_site_per_second_if_it_were_the_only_reaction": {"r²SCAN+rVV10": [-22.8, -18.6, -15.7, -13.6], "rev-vdW-DF2": [-22.7, -18.5, -15.6, -13.6], "optB88-vdW": [-18.4, -15.1, -12.7, -11.1], "HSE06-D3(BJ)": [-21.1, -17.2, -14.5, -12.6], "spread": [4.4, 3.5, 3.0, 2.5]}}]}, "run_times": ["placing of the adsorbate's starts, by geometry alone: 6 s on 4 vCPUs (Intel Xeon).", "relaxations with a learned potential, and not DFT, 2 runs (132 atoms): 1 to 73 s each on one shared H100.", "anneals by molecular dynamics, and relaxations with a learned potential, and not DFT, 4 runs (118 to 132 atoms): 31 to 71 s each on one shared H100.", "search for poses with the learned potential PET-MAD-S 1.6.0 and D3 (132 atoms): 1,458 s on 16 vCPUs (AMD EPYC).", "r²SCAN+rVV10 relaxation, with the learned potential PET-MAD choosing the steps, 14 runs (105 to 132 atoms): 33 to 180 s each on 16 vCPUs (AMD EPYC).", "r²SCAN+rVV10 single point, with a search for lower electronic states, 24 runs (105 to 132 atoms): 33 to 152 s each on 16 vCPUs (AMD EPYC, Intel Xeon).", "r²SCAN+rVV10 relaxation of a molecule in the DFT code, with the learned potential PET-MAD choosing the steps (27 atoms): 37 s on 16 vCPUs (AMD EPYC).", "r²SCAN+rVV10 single point of a molecule in the DFT code, with a search for lower electronic states (27 atoms): 48 s on 16 vCPUs (AMD EPYC).", "search for the step's paths with the learned potential PET-MAD and D3(BJ), 3 runs (132 atoms): 4,841 to 13,834 s each on 16 vCPUs (AMD EPYC, Intel Xeon).", "first guesses at the step's saddles with the learned potential PET-MAD and D3(BJ), 3 runs (132 atoms): 577 to 726 s each on 16 vCPUs (AMD EPYC).", "searches for saddles and their ends with a learned potential, and not DFT, 9 runs (132 atoms): 28 to 470 s each on one shared H100.", "turning groups about their bonds, with no energies, 3 runs: 2 to 3 s each on 4 vCPUs (Intel Xeon).", "checks of the proposed structures with the learned potential PET-MAD and D3(BJ), 3 runs (132 atoms): 540 to 630 s each on 8 vCPUs (AMD EPYC, Intel Xeon).", "r²SCAN+rVV10 search for saddles and their ends in the DFT code, with the learned potential PET-MAD choosing the steps, 3 runs (132 atoms): 2,599 to 10,344 s each on 16 vCPUs (AMD EPYC, Intel Xeon).", "search for the lowest product with the learned potential PET-MAD and D3(BJ) (132 atoms): 713 s on 16 vCPUs (AMD EPYC).", "r²SCAN+rVV10 relaxation of a molecule in the DFT code, with the learned potential PET-MAD choosing the steps (14 atoms): 34 s on 8 vCPUs (Intel Xeon).", "r²SCAN+rVV10 single point of a molecule in the DFT code, with a search for lower electronic states (14 atoms): 62 s on 8 vCPUs (Intel Xeon).", "r²SCAN+rVV10 search near a path's top in the DFT code, with the learned potential PET-MAD choosing the steps (132 atoms): 261 s on 16 vCPUs (AMD EPYC).", "rev-vdW-DF2 single point, with a search for lower electronic states, 5 runs (105 to 132 atoms): 24 to 41 s each on 16 vCPUs (AMD EPYC).", "optB88-vdW single point, with a search for lower electronic states, 5 runs (105 to 132 atoms): 27 to 73 s each on 16 vCPUs (AMD EPYC).", "HSE06-D3(BJ) single point, with a search for lower electronic states, 5 runs (105 to 132 atoms): 12 s each on one H200.", "ωB97M-V single point, with a search for lower electronic states, 4 runs (105 to 132 atoms): 22 to 34 s each on one H200.", "rev-vdW-DF2 single point of a molecule in the DFT code, with a search for lower electronic states (27 atoms): 34 s on 16 vCPUs (AMD EPYC).", "optB88-vdW single point of a molecule in the DFT code, with a search for lower electronic states (27 atoms): 21 s on 16 vCPUs (AMD EPYC).", "HSE06-D3(BJ) single point of a molecule in the DFT code, with a search for lower electronic states (27 atoms): 9 s on one H200.", "rev-vdW-DF2 single point of a molecule in the DFT code, with a search for lower electronic states (14 atoms): 72 s on 8 vCPUs (Intel Xeon).", "optB88-vdW single point of a molecule in the DFT code, with a search for lower electronic states (14 atoms): 27 s on 8 vCPUs (Intel Xeon).", "HSE06-D3(BJ) single point of a molecule in the DFT code, with a search for lower electronic states (14 atoms): 35 s on 8 vCPUs (Intel Xeon).", "r²SCAN+rVV10 search for saddles and their ends in the DFT code, with the learned potential PET-MAD choosing the steps, 4 runs (132 atoms): 386 to 1,061 s each on one H200.", "ωB97M-V single point of a molecule in the DFT code, with a search for lower electronic states (27 atoms): 18 s on one H200.", "rev-vdW-DF2 single points on 5 structures in the DFT code, with a search for lower electronic states, 2 runs (132 atoms): 174 to 258 s each on 16 vCPUs (AMD EPYC).", "optB88-vdW single points on 5 structures in the DFT code, with a search for lower electronic states, 2 runs (132 atoms): 170 to 226 s each on 16 vCPUs (AMD EPYC).", "HSE06-D3(BJ) single points on 5 structures in the DFT code, with a search for lower electronic states, 2 runs (132 atoms): 54 s each on one H200.", "ωB97M-V single points on 5 structures in the DFT code, with a search for lower electronic states, 2 runs (132 atoms): 127 to 142 s each on one H200.", "r²SCAN+rVV10 force constants by finite differences in the DFT code, 10 runs (27 to 132 atoms): 139 to 958 s each on 16 vCPUs (AMD EPYC, Intel Xeon)."]}